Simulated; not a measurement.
{"formula": "Ni2NbAl", "space_group": "Fm-3m", "property": "relaxed structure and ground state", "method": {"name": "r²SCAN", "program": "ABINIT 10.8.3", "in_general": "The crystal is relaxed with density functional theory in ABINIT, a plane-wave PAW code, using r²SCAN, a meta-GGA functional, with spin. DFT starts from a learned potential's guess (PET-MAD or PET-OMat) where that lies near the starting structure, and from the starting structure too where the guess goes far. A few collinear magnetic orders are tried wherever a moment survives, and the relaxation keeps the starting symmetry unless such an order lowers it. All this is at 0 K, for perfectly ordered crystals, without zero-point energy, spin–orbit coupling, a Hubbard U or long-range dispersion forces. ABINIT's PAW files are the JTH set, which was made with PBE."}, "structure": {"cell": {"a": 5.953}, "sites": [["Ni", "8c", 0.25, 0.25, 0.25], ["Nb", "4a", 0, 0, 0], ["Al", "4b", 0.5, 0.5, 0.5]], "relaxed_in": "r²SCAN", "starting_structure": "a calculated one from the Materials Project", "before_relaxation": {"space_group": "Fm-3m", "cell": {"a": 5.961}, "sites": [["Ni", "8c", 0.25, 0.25, 0.25], ["Nb", "4a", 0, 0, 0], ["Al", "4b", 0.5, 0.5, 0.5]]}}, "values": {"volume_Å3_per_atom": 13.18, "density_g_per_cm3": 7.47, "formation_energy_eV_per_atom": -0.452, "band_gap_eV": 0.0, "magnetic_order": "none"}, "notes_on_the_results": {"notes": ["Relaxed Ni₂NbAl: space group Fm-3m, 4 atoms in the primitive cell, 13.18 Å³ per atom, 7.47 g/cm³", "Neighbours: Ni has 4 Nb at 2.58 Å, 4 Al at 2.58 Å and 6 Ni at 2.98 Å. Nb has 8 Ni at 2.58 Å and 6 Al at 2.98 Å. Al has 8 Ni at 2.58 Å and 6 Nb at 2.98 Å.", "Formation energy: −0.452 eV per atom, from ferromagnetic fcc Ni (space group Fm-3m), bcc Nb (space group Im-3m) and fcc Al (space group Fm-3m).", "Magnetism: no moments. No lower state came from starting with parallel or opposed spins.", "Band gap (r²SCAN): none, so it is a metal. The density of states at the Fermi level, averaged over about 0.1 eV, is 0.54 per eV per atom."]}, "run_times": {"this_calculation": ["ABINIT, r²SCAN single point, 11 runs (light settings): from 39 s (4 atoms, 432 k-points) to 16 min (8 atoms, 256 k-points, spin-polarised) on 16 vCPUs, summing to 45 min.", "The learned potential PET-OMat, finite-difference Hessian to precondition DFT's relaxation, 2 runs (4 atoms): 8 to 9 s each on 4 vCPUs (Intel Xeon).", "ABINIT, r²SCAN relaxation, 2 runs (4 atoms, 2 steps): 86 s (7×7×7 k-mesh) and 3.6 min (13×13×13 k-mesh) on 16 vCPUs (AMD EPYC).", "ABINIT, r²SCAN single point with band energies (4 atoms, 1,024 k-points, bands at 83 k-points): 80 s on 16 vCPUs (AMD EPYC).", "Together these used 14 vCPU-hours."]}}